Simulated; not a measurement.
{"formula": "LiBeP", "space_group": "P4/nmm", "property": "point defect", "of": {"defect": "Yb on Li's site"}, "method": {"name": "r²SCAN supercell at one k-point, searched from several starting structures in PBEsol, corrected for its size, and set against HSE06's band edges", "program": "VASP 6.6.1, with our DFT code for the band edges and the permittivity, and pydefect 0.10.1 for the correction", "known_error": "Levels of a 4f shell weren't checked against measurement, but in r²SCAN Eu's lay 1.1 and 2.9 eV nearer the valence band, in two crystals, than an empirical model of spectra puts them; formation energies were 0.5 eV off for Schottky and Frenkel pairs, nearly all in halides, and a like calculation of neutral oxygen vacancies was 0.8 eV off."}, "notes": ["Charges from +2 to −3 were calculated, in a supercell of 60 atoms whose images lie 10.1 Å apart. There, at one mean-value k-point, away from Γ, VASP relaxed 20 defect structures with PBEsol, and then, with r²SCAN, the best at each charge that the defect held. A relaxation stops, often at its first step in the second functional, once it is predicted to gain under 4 meV more in the first or 8 meV in the second, and that gain is counted. One that runs out of steps may have up to 50 meV left. The size correction (after Kumagai and Oba) uses a static permittivity of 10.9 to 16.4 by axis.", "Aligned by the mean electrostatic potential, HSE06's valence-band top lies 0.30 eV below r²SCAN's, and its conduction-band bottom 0.07 eV below r²SCAN's, whose gap is 1.53 eV with the supercell's settings. Unless it is said below, a deep level stays put while those edges move, so its depth changes by that edge's shift.", "The remaining notes are on the crystal's structure and ground state.", "The gap in r²SCAN is typically 20 to 30% too narrow, by our tests."], "caution": "Some of these results are doubtful; see the notes after them.", "structure": {"origin_choice": 2, "cell": {"a": 3.608, "c": 6.003}, "sites": [["Li", "2c", 0.25, 0.25, 0.3535], ["Be", "2a", 0.75, 0.25, 0], ["P", "2c", 0.25, 0.25, 0.783]], "relaxed_in": "r²SCAN", "starting_structure": "a measured one from the Crystallography Open Database"}, "values": {"host_band_gap_eV": 1.77, "stable_charges": [2, 1, 0], "transition_levels": [{"charges": "+2/+1", "above_valence_band_eV": 0.07, "below_conduction_band_eV": 1.7}, {"charges": "+1/0", "above_valence_band_eV": 1.75, "below_conduction_band_eV": 0.02, "kind": "shallow donor"}], "formation_energy_with_fermi_level_at_valence_band_top_eV": {"+2": -0.01, "+1": 0.06, "0": 1.8}, "formation_energy_with_fermi_level_in_mid_gap_eV": 0.94, "growth_for_these_energies": {"favours_the_defect": "most", "chemical_potentials_from_elements_at_0_K_eV": {"Yb": -1.72, "Li": -0.62}, "in_equilibrium_with": ["solid Li₃P from the Materials Project", "solid YbBe₁₃ from the Materials Project", "solid YbBe₂P₂ (structure by analogy)"]}, "unpaired_electrons": {"+2": 1, "+1": 0}}, "ground_state": {"method": "r²SCAN", "program": "our DFT code", "energy_above_hull_meV_per_atom": 0, "magnetic_order": "none"}, "notes_on_the_results": {"notes": ["The level (+1/0) is shallow: no deeper state of its electron was found by a search that began in PBEsol, and a hydrogen-like model with a calculated band mass of 0.33 free-electron masses binds it by roughly 0.022 eV.", "At a charge of +1, it has 5 P at 2.71 Å, 4 Be at 2.80 Å and 4 Li at 3.24 Å, where Li had 5 P at 2.58 to 2.68 Å, 4 Be at 2.79 Å and 4 Li at 3.10 Å. At a charge of +2, with one unpaired electron and 54% of the atoms' spin on one Yb, it has 5 P at 2.70 Å, 4 Be at 2.82 Å and 4 Li at 3.22 Å, where Li had 5 P at 2.58 to 2.68 Å, 4 Be at 2.79 Å and 4 Li at 3.10 Å.", "Where Yb has a partly filled d or f shell, its levels are less sure, since r²SCAN misplaces such a shell. Spin–orbit coupling is left out, though it is strong in the f shell of Yb. That near the valence-band top, and at so high a charge, (+2/+1) may not lie in the gap at all, given the error of the correction for the cell's size. At a charge of −1 the extra electrons spread widely from each of the search's usual starting structures that settled in PBEsol, whose conduction band lies too low. A DX centre isn't ruled out.", "With the Fermi level at the valence-band top, the formation energy is 3.95 eV at a charge of −1, 6.43 eV at −2 and 9.11 eV at −3. By these runs those charges are never stable, and in a larger cell the defect may not keep them.", "With the Fermi level less than 0.01 eV above the valence-band top its energy is below zero, so it would form until it had pushed the Fermi level back.", "The level (+2/+1) lies inside r²SCAN's own valence band, and would leave the gap if it moved with that edge to HSE06's. Only the nearest neighbours are listed, so longer bonds may be left out."]}, "run_times": {"this_property": ["Our DFT code, r²SCAN single point (6 atoms, 128 k-points): 7 s on 4 vCPUs (Intel Xeon Platinum 8259CL).", "Our DFT code, HSE06 single point with band energies (6 atoms, 128 k-points, bands at 3 k-points): 17 s on 16 vCPUs (AMD EPYC).", "Our DFT code, r²SCAN single point with band energies (6 atoms, 216 k-points, bands at 4 k-points): 5 s on 4 vCPUs (AMD EPYC).", "Our DFT code, r²SCAN DFPT Γ-point phonons, permittivity and Born charges with their ground state (6 atoms, 192 k-points, 600-point k-mesh for the density and further k-points of its own for the field's response): 35 s on 4 vCPUs (AMD EPYC).", "pydefect, finite-size charge corrections, 24 runs: 2 to 5 s each on 4 vCPUs, summing to 53 s.", "Its runs, timed or not, include those on the perfect crystal, and any on an element, but not those behind its hull of competing phases."]}}